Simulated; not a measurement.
{"formula": "BaAgSeF", "space_group": "P4/nmm", "property": "point defect", "of": {"defect": "Nd on Ag's site"}, "method": {"name": "DD-RSH-CAM supercell at one k-point, with the atoms held where r²SCAN left them after a search in PBEsol, and corrected for its size, with the 4f electrons of Nd held in the core, as many as Nd³⁺ has", "program": "VASP 6.6.1, with our DFT code for the band gap and the permittivities, and pydefect 0.10.1 for the correction", "known_error": "This sort of defect wasn't checked systematically, but donors' levels deeper than 0.1 eV were 0.4 eV from measured ones on average, and anion vacancies' 0.2 eV; any level at which the 4f shell of Nd gains or loses an electron is missing, and so is any charge that needs one."}, "notes": ["Charges from +2 to 0 were calculated, in a supercell of 48 atoms whose images lie 9.7 Å apart. There, at one mean-value k-point, away from Γ, VASP relaxed ten defect structures with PBEsol, and then, with r²SCAN, the best at each charge that the defect held. A relaxation stops, often at its first step in the second functional, once it is predicted to gain under 4 meV more in the first or 8 meV in the second, and that gain is counted. One that runs out of steps may have up to 50 meV left. The size correction (after Kumagai and Oba) uses a static permittivity of 12.7 to 14.8 by axis.", "VASP then ran DD-RSH-CAM on four of the defect's structures and on the perfect cell, with the atoms held. Those are the states that were stable in r²SCAN or might become so, and the hybrid hasn't tested any other charge. The valence-band top is the perfect cell's highest level, moved by r²SCAN's step from its k-point to the true top, and the gap of 3.0 eV is DD-RSH-CAM's by our DFT code. DD-RSH-CAM's share of exact exchange falls from 100% at short range to 20% at long range, which is the inverse of the crystal's electronic permittivity, and is half way between at 0.4 Å.", "Only the nearest neighbours are listed, so longer bonds may be left out.", "The remaining notes are on the crystal's structure and ground state.", "r²SCAN puts Cu's and Ag's filled d levels too high, so such a compound's gap is typically 0.6 to 1.1 eV too narrow, and can close."], "caution": "Some of these results are doubtful; see the notes after them.", "values": {"host_band_gap_eV": 3.02, "stable_charges": [2, 1, 0], "further_charges_may_be_stable": true, "transition_levels": [{"charges": "+2/+1", "above_valence_band_eV": 2.53, "below_conduction_band_eV": 0.48}, {"charges": "+1/0", "above_valence_band_eV": 2.67, "below_conduction_band_eV": 0.35}]}, "structure": {"origin_choice": 2, "cell": {"a": 4.354, "c": 9.489}, "sites": [["Ag", "2a", 0.75, 0.25, 0], ["Ba", "2c", 0.25, 0.25, 0.3411], ["Se", "2c", 0.25, 0.25, 0.8185], ["F", "2b", 0.75, 0.25, 0.5]], "relaxed_in": "r²SCAN", "starting_structure": "a calculated one from the Materials Project"}, "ground_state": {"method": "r²SCAN", "program": "our DFT code", "energy_above_hull_meV_per_atom": 0, "magnetic_order": "none"}, "notes_on_the_results": {"notes": ["As the Fermi level rises through the gap, the defect's charge goes from +2 to +1, then 0. (+2/+1) lies 2.53 eV above the valence-band top and 0.48 eV below the conduction-band bottom. (+1/0) lies 2.67 eV above the valence-band top and 0.35 eV below the conduction-band bottom. No negative state was found to be stable in the gap.", "Counting from the valence-band top, the study from r²SCAN's energies, in HSE06's gap of 2.3 eV, has (+2/+1) at 1.66 eV; (+1/0) unsettled at 2.18 eV. That puts (+2/+1) 0.60 eV below HSE06's conduction-band bottom. That study's energy at a charge of +1 isn't plain r²SCAN's, whose self-interaction tends to spread a carrier. The trapped electron's energy is taken from its orbital, as calculated in the same structure without that carrier. Not all of that study's levels are settled.", "At a charge of +2, it has 4 Se at 2.78 Å and 4 Ag at 3.26 Å, where Ag had 4 Se at 2.78 Å and 4 Ag at 3.08 Å. At a charge of +1, with one unpaired electron and 55% of the atoms' spin on one Nd and one Ag, it has 4 Se at 2.83 Å and 4 Ag at 3.03 to 3.39 Å, where Ag had 4 Se at 2.78 Å and 4 Ag at 3.08 Å. At a charge of 0, it has 4 Se at 2.78 to 2.93 Å and 3 Ag at 2.99 to 3.35 Å, where Ag had 4 Se at 2.78 Å and 4 Ag at 3.08 Å (of which 1 Ag is now 3.46 Å away), and lies 0.4 Å off the site.", "With self-interaction taken out, the study in r²SCAN traps an electron 0.60 eV from the conduction-band bottom, at a charge of +1. Methods can differ by half an eV or more on such a carrier, even on one structure.", "The 4f electrons of Nd are held in the core, so any band edge, level or trapping that they would bring is left out. No run was made at a negative charge, since the search stops where PBEsol shows no level of the defect's own for more electrons, so such a state isn't ruled out.", "The charge +1 is stable by only 0.07 eV, which is within this method's error, so it may not be stable at all. In our tests on seven alkali halides, DD-RSH-CAM's gap was within 0.45 eV of the measured one in five, and 0.8 and 1.3 eV too wide in the two fluorides. So this gap may be too wide, and levels may lie nearer one edge or both than is given."]}, "run_times": {"this_property": ["Our DFT code, r²SCAN DFPT permittivity and Born charges with their ground state (8 atoms, 72 k-points, further k-points of its own for the field's response): 2.1 min on 4 vCPUs (Intel Xeon).", "Our DFT code, RPA@r²SCAN dielectric matrix at one q-point with its ground state (8 atoms, 4 k-points, 751 empty bands, 150 eV screening cutoff): 17 s on 16 vCPUs (Intel Xeon).", "Our DFT code, DD-RSH-CAM single point (8 atoms, 64 k-points): 40 s on 16 vCPUs (Intel Xeon).", "Our DFT code, r²SCAN single point (8 atoms, 64 k-points): 11 s on 4 vCPUs (AMD EPYC).", "Our DFT code, HSE06 single point (8 atoms, 64 k-points): 13 s on 16 vCPUs (AMD EPYC).", "Our DFT code, r²SCAN single point with band energies (8 atoms, 147 k-points, bands at 4 k-points): 11 s on 4 vCPUs (AMD EPYC).", "Our DFT code, r²SCAN DFPT Γ-point phonons, permittivity and Born charges with their ground state (8 atoms, 72 k-points, further k-points of its own for the field's response): 31 s on 16 vCPUs (AMD EPYC).", "pydefect, finite-size charge corrections, 14 runs: 1 to 6 s each on 4 vCPUs, summing to 43 s.", "Its runs, timed or not, include those on the perfect crystal, and the semilocal search for the defect's structures."]}}